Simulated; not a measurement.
{"formula": "Sc11Ni4Ga9", "space_group": "Cmmm", "property": "electric field gradients and quadrupole couplings", "method": {"name": "r²SCAN", "program": "our DFT code", "known_error": "In our tests on 74 crystals, 83 quadrupole couplings of various elements lay typically 10% from the measured ones, and within 25% four times in five, though small ones can be far off."}, "notes": ["The gradients are for atoms at rest. Vzz is the tensor's principal value of largest size. A coupling is the size of eQVzz/h, for the isotope's tabulated quadrupole moment Q (Stone, IAEA, INDC(NDS)-0833, 2021). A site's number counts its element's sites in the structure's order.", "The gradient at Ni is less sure than the known error says. In our repeats of gradients over 0.3 × 10²¹ V/m² that passed our other checks, our DFT code's and VASP's sizes differed by over a quarter at 17 of 48 sites of Ni and 12 of 44 of Ir, against 4% of all others."], "caution": "Some of these results are doubtful; see the notes after them.", "structure": {"cell": {"a": 12.999, "b": 19.562, "c": 3.279}, "sites": [["Sc", "2a", 0, 0, 0], ["Sc", "4g", 0.3073, 0, 0], ["Sc", "4i", 0, 0.162, 0], ["Sc", "4i", 0, 0.3726, 0], ["Sc", "8p", 0.2412, 0.1714, 0], ["Ni", "8q", 0.1539, 0.3983, 0.5], ["Ga", "2c", 0.5, 0, 0.5], ["Ga", "8q", 0.1035, 0.2655, 0.5], ["Ga", "8q", 0.1472, 0.0708, 0.5]], "relaxed_in": "r²SCAN", "starting_structure": "a calculated one from the Alexandria database"}, "values": {"sites": {"Sc1": {"Vzz_1e21_V_per_m2": -1.65, "asymmetry": 0.89, "isotope": "45Sc", "quadrupole_coupling_size_MHz": 8.77, "highest_NQR_line_MHz": 1.72}, "Sc2": {"Vzz_1e21_V_per_m2": 3.11, "asymmetry": 0.58, "isotope": "45Sc", "quadrupole_coupling_size_MHz": 16.5, "highest_NQR_line_MHz": 3.42}, "Sc3": {"Vzz_1e21_V_per_m2": 0.54, "asymmetry": 0.51, "isotope": "45Sc", "quadrupole_coupling_size_MHz": 2.89, "highest_NQR_line_MHz": 0.603}, "Sc4": {"Vzz_1e21_V_per_m2": 3.13, "asymmetry": 0.51, "isotope": "45Sc", "quadrupole_coupling_size_MHz": 16.6, "highest_NQR_line_MHz": 3.47}, "Sc5": {"Vzz_1e21_V_per_m2": 1.47, "asymmetry": 0.13, "isotope": "45Sc", "quadrupole_coupling_size_MHz": 7.83, "highest_NQR_line_MHz": 1.68}, "Ni": {"Vzz_1e21_V_per_m2": 5.58, "asymmetry": 0.74, "isotope": "61Ni", "quadrupole_coupling_size_MHz": 21.9, "highest_NQR_line_MHz": 11.9}, "Ga1": {"Vzz_1e21_V_per_m2": 5.51, "asymmetry": 0.07, "Vzz_axis": "along c", "isotope": "69Ga", "quadrupole_coupling_size_MHz": 22.8, "highest_NQR_line_MHz": 11.4}, "Ga2": {"Vzz_1e21_V_per_m2": 4.76, "asymmetry": 0.95, "Vzz_axis": "along c", "isotope": "69Ga", "quadrupole_coupling_size_MHz": 19.7, "highest_NQR_line_MHz": 11.2}, "Ga3": {"Vzz_1e21_V_per_m2": -5.32, "asymmetry": 0.55, "Vzz_axis": "towards a neighbouring Ni", "isotope": "69Ga", "quadrupole_coupling_size_MHz": 22.0, "highest_NQR_line_MHz": 11.5}}}, "ground_state": {"method": "r²SCAN", "program": "our DFT code", "energy_above_hull_meV_per_atom": 0, "magnetic_order": "none"}, "notes_on_the_results": {"notes": ["By Löwdin's projections, Ga1's p orbital along the axis of Vzz holds 0.77 electrons, and the two across it 1.00 each on average; Ga2's p orbital along the axis of Vzz holds 0.79 electrons, and the two across it 0.92 each on average; Ga3's p orbital along the axis of Vzz holds 0.97 electrons, and the two across it 0.82 each on average. These counts move charge from anions to cations, so they compare only between sites with like neighbours, and to about 0.03 electron. In our tests such counts followed large changes of a gradient, but not always those of about 10%.", "At Sc1, Sc2, Sc3, Sc4, Sc5 and Ni, a coarser mesh of k-points may change the gradient by up to a quarter, or by 0.04 × 10²¹ V/m² where it is small.", "Where the asymmetry is near 1, Vzz's sign and axis say little."]}, "run_times": {"this_property": ["Our DFT code, r²SCAN single point with electric field gradients, 2 runs (24 atoms): 28 s (216 k-points) and 30 s (480 k-points) on 16 vCPUs.", "Our DFT code, r²SCAN single point (24 atoms, 216 k-points): 40 s on 16 vCPUs (Intel Xeon).", "Together these used 26 vCPU-minutes."]}}